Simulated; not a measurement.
{"formula": "Y6CoRh2", "space_group": "P2_1/c", "property": "electric field gradients and quadrupole couplings", "method": {"name": "r²SCAN", "program": "dft", "known_error": "In our tests on 74 crystals, 83 quadrupole couplings of various elements lay typically 10% from the measured ones, and within 25% four times in five, though small ones can be far off."}, "notes": ["The gradients are for atoms at rest. Vzz is the tensor's principal value of largest size. A coupling is the size of eQVzz/h, for the isotope's tabulated quadrupole moment Q (Stone, IAEA, INDC(NDS)-0833, 2021). A site's number counts its element's sites in the structure's order.", "The remaining notes are on the crystal's structure and ground state.", "r²SCAN puts the magnetic metals Cr, Fe and Co too low in energy beside many of their compounds, so one that has been made can seem unstable, most of all where that element is among its competing phases."], "caution": "Some of these results are doubtful; see the notes after them.", "values": {"sites": {"Y1": {"Vzz_1e21_V_per_m2": 4.55, "asymmetry": 0.2}, "Y2": {"Vzz_1e21_V_per_m2": 2.64, "asymmetry": 0.63}, "Y3": {"Vzz_1e21_V_per_m2": -5.42, "asymmetry": 0.4}, "Co": {"Vzz_1e21_V_per_m2": 1.9, "asymmetry": 0.36, "Vzz_axis": "at 15° to its shortest bond (to Y)", "isotope": "59Co", "quadrupole_coupling_size_MHz": 19.3, "highest_NQR_line_MHz": 4.09}, "Rh": {"Vzz_1e21_V_per_m2": -7.36, "asymmetry": 0.87}}}, "structure": {"cell": {"a": 6.524, "b": 7.279, "c": 11.453, "beta": 122.83}, "sites": [["Y", "4e", 0.105, 0.1792, 0.4344], ["Y", "4e", 0.2612, 0.6689, 0.4277], ["Y", "4e", 0.4016, 0.0447, 0.2519], ["Co", "2a", 0, 0, 0], ["Rh", "4e", 0.1862, 0.1176, 0.7288]], "relaxed_in": "r²SCAN", "starting_structure": "a calculated one from the Alexandria database"}, "ground_state": {"method": "r²SCAN", "program": "dft", "energy_above_hull_meV_per_atom": 63, "magnetic_order": "none"}, "notes_on_the_results": {"notes": ["By Löwdin's projections, Co's d orbitals hold 8.06 electrons, and dxy + dx²−y² − (dxz + dyz)/2 − dz² is +0.02, with z along the axis of Vzz. These counts move charge from anions to cations, so they compare only between sites with like neighbours, and to about 0.03 electron. A positive imbalance makes Vzz more positive, but uneven p orbitals, which aren't counted, often outweigh it.", "At Y1, Y2, Y3 and Rh, a coarser mesh of k-points may change the gradient by up to a quarter, or by 0.04 × 10²¹ V/m² where it is small.", "Where the asymmetry is near 1, Vzz's sign and axis say little."]}, "run_times": {"this_property": ["r²SCAN single point with electric field gradients, 2 runs (18 atoms): 32 s (200 k-points) and 79 s (420 k-points) on 16 vCPUs (Intel Xeon).", "r²SCAN single point (18 atoms, 200 k-points): 31 s on 16 vCPUs (AMD EPYC).", "Together these used 38 vCPU-minutes."]}}